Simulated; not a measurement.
{"series": "Ions by the loss of O from TeOₙ, in the gas", "what_changes": "the number of O ligands, n", "about": "These values are gathered from the members' own records, and the series may have further members that aren't given here. A pair of members is compared in the methods that have both. The methods disagree on it if two put it in opposite orders, each by more than any stated margin, and it's otherwise too close to tell if one is within that margin. Signs are counted likewise. A percentage is null where the mean size is within the margin. Agreement between methods doesn't show that they're right.", "quantities": [{"quantity": "the threshold at 0 K of dissociative attachment, with the electron on what is lost, in eV", "methods_and_checks": ["A threshold is the least energy that an electron has to bring for the parts at rest, with no barrier or resonance calculated, and a negative one means that the step gives out energy. Single points in PySCF, in a triple-zeta basis with diffuse functions (quadruple zeta for CCSD(T)), on ωB97X-D3(BJ) structures, with a shared spin–orbit shift and, unless the value is vertical, zero-point energy. A member may never have been made. Each ion has the lowest form that any start reached. Other isomers weren't searched for, and may lie lower. Thresholds of attachment aren't checked against measurements."], "members": [{"member": "e⁻ + TeO → Te + O⁻", "ωB97M-V": 2.1, "PBE0-D3(BJ)": 2.32, "r²SCAN-D4": 2.48, "B2GP-PLYP-D3(BJ)": 2.34, "CCSD(T)": 2.28}, {"member": "e⁻ + TeO2 → TeO + O⁻", "note": "ωB97M-V is 0.42 eV from CCSD(T) for this value, so the main value is unsure.", "ωB97M-V": 2.1, "PBE0-D3(BJ)": 2.14, "r²SCAN-D4": 2.27, "B2GP-PLYP-D3(BJ)": 2.39, "CCSD(T)": 2.52}, {"member": "e⁻ + TeO3 → TeO2 + O⁻", "ωB97M-V": 0.23, "PBE0-D3(BJ)": 0.4, "r²SCAN-D4": 0.51, "B2GP-PLYP-D3(BJ)": 0.35, "CCSD(T)": 0.52}], "agreement": {"margin": 0.05, "all methods": {"on_each_member's_sign": {"agree": 3, "disagree": 0}, "on_each_pair's_order": {"agree": 2, "disagree": 1}}, "PBE0-D3(BJ) against ωB97M-V": {"on_each_member's_sign": {"agree": 3, "disagree": 0}, "on_each_pair's_order": {"agree": 2, "disagree": 0, "too_close_to_tell": 1}, "mean_difference": 0.143, "mean_absolute_difference_as_percent_of_the_mean_size": 9.7, "mean_absolute_difference_in_changes_between_members_as_percent_of_their_mean_size": 9.6}, "r²SCAN-D4 against ωB97M-V": {"on_each_member's_sign": {"agree": 3, "disagree": 0}, "on_each_pair's_order": {"agree": 2, "disagree": 0, "too_close_to_tell": 1}, "mean_difference": 0.277, "mean_absolute_difference_as_percent_of_the_mean_size": 18.7, "mean_absolute_difference_in_changes_between_members_as_percent_of_their_mean_size": 11.2}, "B2GP-PLYP-D3(BJ) against ωB97M-V": {"on_each_member's_sign": {"agree": 3, "disagree": 0}, "on_each_pair's_order": {"agree": 2, "disagree": 0, "too_close_to_tell": 1}, "mean_difference": 0.217, "mean_absolute_difference_as_percent_of_the_mean_size": 14.7, "mean_absolute_difference_in_changes_between_members_as_percent_of_their_mean_size": 9.1}, "CCSD(T) against ωB97M-V": {"on_each_member's_sign": {"agree": 3, "disagree": 0}, "on_each_pair's_order": {"agree": 2, "disagree": 0, "too_close_to_tell": 1}, "mean_difference": 0.297, "mean_absolute_difference_as_percent_of_the_mean_size": 20.1, "mean_absolute_difference_in_changes_between_members_as_percent_of_their_mean_size": 12.8}}}, {"quantity": "the threshold at 0 K of dissociative ionisation, in eV", "methods_and_checks": ["A threshold is the least energy that an electron has to bring for the parts at rest, with no barrier or resonance calculated, and a negative one means that the step gives out energy. Single points in PySCF, in a triple-zeta basis with diffuse functions (quadruple zeta for CCSD(T)), on ωB97X-D3(BJ) structures, with a shared spin–orbit shift and, unless the value is vertical, zero-point energy. A member may never have been made. Each ion has the lowest form that any start reached. Other isomers weren't searched for, and may lie lower. The check that follows covers only the members that are marked as within it. On 16 measured thresholds of dissociative ionisation (of halomethanes, three hydrides and three carbonyls), ωB97M-V is off by a mean of 0.25 eV (2.1%), which passes the limit of 3% that was set beforehand, as do its trends."], "members": [{"member": "e⁻ + TeO → Te⁺ + O + 2 e⁻", "ωB97M-V": 12.56, "PBE0-D3(BJ)": 12.67, "r²SCAN-D4": 12.99, "B2GP-PLYP-D3(BJ)": 12.61, "CCSD(T)": 12.53}, {"member": "e⁻ + TeO2 → TeO⁺ + O + 2 e⁻", "ωB97M-V": 12.9, "PBE0-D3(BJ)": 12.95, "r²SCAN-D4": 13.22, "B2GP-PLYP-D3(BJ)": 12.92, "CCSD(T)": 13.06}, {"member": "e⁻ + TeO3 → TeO2⁺ + O + 2 e⁻", "note": "ωB97M-V is 0.42 eV from CCSD(T) for this value, so the main value is unsure. In the reference determinant of CCSD(T), TeO2⁺ is a mixture of spins (⟨S²⟩ is 0.92, against 0.75 for a pure doublet), which makes CCSD(T) less sure.", "ωB97M-V": 12.4, "PBE0-D3(BJ)": 12.42, "r²SCAN-D4": 12.65, "B2GP-PLYP-D3(BJ)": 12.61, "CCSD(T)": 12.82}], "agreement": {"margin": 0.05, "all methods": {"on_each_member's_sign": {"agree": 3, "disagree": 0}, "on_each_pair's_order": {"agree": 2, "disagree": 1}}, "PBE0-D3(BJ) against ωB97M-V": {"on_each_member's_sign": {"agree": 3, "disagree": 0}, "on_each_pair's_order": {"agree": 3, "disagree": 0}, "mean_difference": 0.06, "mean_absolute_difference_as_percent_of_the_mean_size": 0.5, "mean_absolute_difference_in_changes_between_members_as_percent_of_their_mean_size": 18.0}, "r²SCAN-D4 against ωB97M-V": {"on_each_member's_sign": {"agree": 3, "disagree": 0}, "on_each_pair's_order": {"agree": 3, "disagree": 0}, "mean_difference": 0.333, "mean_absolute_difference_as_percent_of_the_mean_size": 2.6, "mean_absolute_difference_in_changes_between_members_as_percent_of_their_mean_size": 36.0}, "B2GP-PLYP-D3(BJ) against ωB97M-V": {"on_each_member's_sign": {"agree": 3, "disagree": 0}, "on_each_pair's_order": {"agree": 2, "disagree": 0, "too_close_to_tell": 1}, "mean_difference": 0.0933, "mean_absolute_difference_as_percent_of_the_mean_size": 0.7, "mean_absolute_difference_in_changes_between_members_as_percent_of_their_mean_size": 38.0}, "CCSD(T) against ωB97M-V": {"on_each_member's_sign": {"agree": 3, "disagree": 0}, "on_each_pair's_order": {"agree": 2, "disagree": 1}, "mean_difference": 0.183, "mean_absolute_difference_as_percent_of_the_mean_size": 1.6, "mean_absolute_difference_in_changes_between_members_as_percent_of_their_mean_size": 90.0}}}, {"quantity": "the threshold at 0 K of dissociative attachment, with the electron on what remains, in eV", "methods_and_checks": ["A threshold is the least energy that an electron has to bring for the parts at rest, with no barrier or resonance calculated, and a negative one means that the step gives out energy. Single points in PySCF, in a triple-zeta basis with diffuse functions (quadruple zeta for CCSD(T)), on ωB97X-D3(BJ) structures, with a shared spin–orbit shift and, unless the value is vertical, zero-point energy. A member may never have been made. Each ion has the lowest form that any start reached. Other isomers weren't searched for, and may lie lower. Thresholds of attachment aren't checked against measurements."], "members": [{"member": "e⁻ + TeO → Te⁻ + O", "ωB97M-V": 1.66, "PBE0-D3(BJ)": 1.77, "r²SCAN-D4": 2.03, "B2GP-PLYP-D3(BJ)": 1.88, "CCSD(T)": 1.81}, {"member": "e⁻ + TeO2 → TeO⁻ + O", "note": "ωB97M-V is 0.39 eV from CCSD(T) for this value, so the main value is unsure.", "ωB97M-V": 1.83, "PBE0-D3(BJ)": 1.82, "r²SCAN-D4": 2.14, "B2GP-PLYP-D3(BJ)": 2.24, "CCSD(T)": 2.22}, {"member": "e⁻ + TeO3 → TeO2⁻ + O", "note": "ωB97M-V is 0.40 eV from CCSD(T) for this value, so the main value is unsure.", "ωB97M-V": -0.62, "PBE0-D3(BJ)": -0.56, "r²SCAN-D4": -0.26, "B2GP-PLYP-D3(BJ)": -0.39, "CCSD(T)": -0.22}], "agreement": {"margin": 0.05, "all methods": {"on_each_member's_sign": {"agree": 3, "disagree": 0}, "on_each_pair's_order": {"agree": 2, "disagree": 0, "too_close_to_tell": 1}}, "PBE0-D3(BJ) against ωB97M-V": {"on_each_member's_sign": {"agree": 3, "disagree": 0}, "on_each_pair's_order": {"agree": 2, "disagree": 0, "too_close_to_tell": 1}, "mean_difference": 0.0533, "mean_absolute_difference_as_percent_of_the_mean_size": 4.4, "mean_absolute_difference_in_changes_between_members_as_percent_of_their_mean_size": 4.9}, "r²SCAN-D4 against ωB97M-V": {"on_each_member's_sign": {"agree": 3, "disagree": 0}, "on_each_pair's_order": {"agree": 3, "disagree": 0}, "mean_difference": 0.347, "mean_absolute_difference_as_percent_of_the_mean_size": 25.3, "mean_absolute_difference_in_changes_between_members_as_percent_of_their_mean_size": 2.4}, "B2GP-PLYP-D3(BJ) against ωB97M-V": {"on_each_member's_sign": {"agree": 3, "disagree": 0}, "on_each_pair's_order": {"agree": 3, "disagree": 0}, "mean_difference": 0.287, "mean_absolute_difference_as_percent_of_the_mean_size": 20.9, "mean_absolute_difference_in_changes_between_members_as_percent_of_their_mean_size": 7.8}, "CCSD(T) against ωB97M-V": {"on_each_member's_sign": {"agree": 3, "disagree": 0}, "on_each_pair's_order": {"agree": 3, "disagree": 0}, "mean_difference": 0.313, "mean_absolute_difference_as_percent_of_the_mean_size": 22.9, "mean_absolute_difference_in_changes_between_members_as_percent_of_their_mean_size": 10.2}}}]}